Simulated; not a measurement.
{"formula": "Ag7Au5", "space_group": "C2/m", "property": "plasma frequency and Fermi velocity", "method": {"name": "r²SCAN", "program": "The DFT code and BoltzTraP2 26.3.1", "known_error": "In our tests on 28 metals, its plasma frequencies missed the measured ones by 13% in the median and were mostly too high, most of all in the magnets Fe and FeSn, at 1.7 and 2.6 times the measured."}, "notes": ["BoltzTraP2 interpolated the bands from 5762 irreducible k-points. The sums over the Fermi surface are at 300 K, without spin–orbit coupling. The plasma frequency is Drude's, unscreened. All electrons are taken to have one mean free path λ, which isn't calculated. Correlations that make electrons heavier are left out."], "structure": {"cell": {"a": 8.96, "b": 4.846, "c": 10.143, "beta": 107.13}, "sites": [["Ag", "2a", 0, 0, 0], ["Ag", "4i", 0.0837, 0, 0.7503], ["Ag", "4i", 0.1659, 0, 0.4989], ["Ag", "4i", 0.4149, 0, 0.7504], ["Au", "2d", 0, 0.5, 0.5], ["Au", "4i", 0.2513, 0, 0.2533], ["Au", "4i", 0.3338, 0, 0.0028]], "relaxed_in": "r²SCAN", "starting_structure": "a calculated one from the Alexandria database"}, "values": {"plasma_frequency_eV": 7.55, "rms_fermi_velocity_1e5_m_per_s": 12.2, "resistivity_times_mean_free_path_1e-16_ohm_m2": 10.8, "lowest_plasma_frequency_eV": 7.21, "highest_plasma_frequency_eV": 7.83, "resistivity_times_mean_free_path_along_best_axis_1e-16_ohm_m2": 10.1, "resistivity_times_mean_free_path_along_worst_axis_1e-16_ohm_m2": 11.6}, "ground_state": {"method": "r²SCAN", "program": "dft", "energy_above_hull_meV_per_atom": 35, "magnetic_order": "none"}, "notes_on_the_results": {"notes": ["The plasma frequency is 7.83 eV at 2° from a, 7.61 along b and 7.21 at 2° from the normal to the ab plane, with a root mean square of 7.55. On their own k-mesh, these sums have 0.26 states per eV and atom at the Fermi level.", "The resistivity times λ is 10.1 × 10⁻¹⁶ Ω m² at 6° from a, 10.8 along b and 11.6 at 6° from the normal to the ab plane, with a harmonic mean of 10.8.", "The remaining notes are on the crystal's structure and ground state.", "Another structure of this formula, one from Alexandria in space group Pmm2, lies 11 meV per atom below the crystal."]}, "run_times": {"this_property": ["r²SCAN single point with band energies, 22 runs (12 atoms, 240 k-points): from 17 s to 57 s (both of those: bands at 577 k-points) on 16 vCPUs, summing to 14 min.", "BoltzTraP2, band interpolation and Boltzmann transport, 4 runs (12 atoms, 7 bands): from 14 s (112 irreducible k-points) to 37 s (2,093 irreducible k-points) on 4 vCPUs (AMD EPYC), summing to 84 s.", "BoltzTraP2, band interpolation and Boltzmann transport (12 atoms, 7 bands, 5,762 irreducible k-points): 92 s on 32 vCPUs (Intel Xeon).", "Together these used 4.5 vCPU-hours."]}}